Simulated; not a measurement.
{"formula": "Ca3Tb2PuN6", "space_group": "C2/m", "property": "effective masses", "method": {"name": "r²SCAN without spin–orbit coupling or phonons, as the bare bands' conductivity masses, averaged over each edge's carriers at 300 K", "program": "Our DFT code and BoltzTraP2 26.3.1 (and our DFT code for the ground state's spin–orbit coupling)", "known_error": "We have no test on magnets or on bands as narrow as its electrons', whose masses depend strongly on the functional, and whose real carriers often hop as small polarons."}, "notes": ["A carrier's mass is the harmonic mean over directions.", "The distance to the next band is the least at one k-point, among the states within 0.1 eV of the edge.", "A density-of-states mass is that of one band with both spins which would hold as many carriers.", "Real 4f levels, which are left out, can lie within the gap, and then take the place of a band edge.", "The moments are held in their order, which a real crystal may have lost at 300 K. Another order, even of nearly the same energy, can halve or double a heavy mass.", "In reality an actinide's 5f bands are much changed by spin–orbit coupling and by correlation, which are left out, so the figures for any edge that is made of them are only a rough guide.", "Coordinates of k are in the reciprocal axes of the conventional cell.", "The remaining notes are on the crystal's structure and ground state.", "Tb is calculated as trivalent, with its 4f electrons held in the core, so their moment and levels are left out. Its PAW file is pslibrary's, regenerated with an added f projector that was set by agreement with VASP.", "A partly filled 5f shell has several states in r²SCAN, and a calculation can end in one that is up to 0.1 eV per atom above the lowest, with another gap and another ranking of the magnetic orders.", "r²SCAN puts the filled 5f levels of plutonium too high and the empty ones too low, so the real gap may be much wider than r²SCAN's.", "r²SCAN can choose the wrong magnetic order, or give one to a crystal that really has none."], "caution": "Some of these results are doubtful; see the notes after them.", "structure": {"cell": {"a": 6.003, "b": 10.393, "c": 6.012, "beta": 109.36}, "sites": [["Ca", "2a", 0, 0, 0], ["Ca", "4g", 0, 0.3338, 0], ["Tb", "4h", 0, 0.1676, 0.5], ["Pu", "2d", 0, 0.5, 0.5], ["N", "4i", 0.2679, 0, 0.7129], ["N", "8j", 0.2304, 0.3457, 0.7236]], "relaxed_in": "r²SCAN", "starting_structure": "a calculated one from the Alexandria database"}, "values": {"electron_mass_mₑ": 3.4, "electron_masses_by_direction_mₑ": null, "electron_density_of_states_mass_mₑ": 2.2, "effective_density_of_conduction_states_at_300_K_per_cm3": 8.4e+19, "conduction_bottom_at": "zone-boundary point k = (0, 0, 0.5)", "distance_to_the_next_conduction_band_of_its_spin_eV": 0.19, "distance_to_the_conduction_bottom_of_the_other_spin_eV": 0.72, "hole_mass_mₑ": 1.1, "hole_masses_by_direction_mₑ": null, "hole_density_of_states_mass_mₑ": 1.1, "effective_density_of_valence_states_at_300_K_per_cm3": 2.7e+19, "valence_top_at": "near k = (0.59, 0, −0.43)", "distance_to_the_next_valence_band_of_its_spin_eV": 0.77, "distance_to_the_valence_top_of_the_other_spin_eV": 1.06}, "ground_state": {"method": "r²SCAN", "program": "Our DFT code, and our DFT code for spin–orbit coupling", "energy_above_hull_meV_per_atom": 4, "magnetic_order_without_4f_moments": "ferromagnetic"}, "notes_on_the_results": {"notes": ["HSE06 puts the conduction bottom at zone-boundary point k = (0.5, 0.5, 0), so the electrons' masses may differ from these.", "The gap of these bands, 0.26 eV, is well under HSE06's, 1.35, so their edges may be other states than the real ones, or have other shapes.", "The remaining notes are on the crystal's structure and ground state.", "The ground state's moments on plutonium are the spins alone, without the orbital moments that spin–orbit coupling brings. The real moments on plutonium, and their order, may be quite different, or they may vanish.", "The earlier builds can't add it with PAW files that hold 4f electrons in the core. The runs started from the ground state's moments, but not from its filling of the f orbitals, and may have ended in another. The two runs' gaps are 0.38 eV with the coupling and 0.36 eV without it, and the gap that is given adds that change to the ground state's own. The run with the coupling was started afresh, and also from the state without it. The starts ended within 0.1 meV per atom of each other, and the first is given. The spins' common axis was held where it started, and another may be lower in energy."]}, "run_times": {"this_property": ["Our DFT code, r²SCAN single point with band energies, 6 runs (12 atoms, 288 k-points, spin-polarised): from 64 s (bands at 1 k-point) to 1.8 min (bands at 320 k-points) on 16 vCPUs (Intel Xeon), summing to 9.4 min.", "BoltzTraP2, band interpolation and Boltzmann transport (12 atoms, 4 bands, 600 irreducible k-points): 10 s on 4 vCPUs (AMD EPYC).", "Together these used 2.5 vCPU-hours."]}}